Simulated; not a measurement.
{"formula": "C14H14N4O6", "space_group": "P-1", "property": "spin–orbit splittings at the band edges", "method": {"name": "r²SCAN with spin–orbit coupling", "program": "dft", "known_error": "In our tests on 11 semiconductors with no atom heavier than tellurium, r²SCAN's split-off energies were typically 5% under the measured ones (in Carrier and Wei, arXiv:cond-mat/0403409), while its gaps are usually too narrow, and its spin splittings have had only one test against measurement (Sakano et al., arXiv:1205.3005)."}, "notes": ["The bands, and so the gap, were made self-consistent with spin–orbit coupling, with no atom moved.", "The crystal has an inversion, which with time reversal keeps every level twofold, so no band's spins are split.", "Coordinates of k are in the reciprocal axes of the conventional cell.", "The remaining notes are on the crystal's structure and ground state.", "In a crystal of molecules, the gap in r²SCAN+rVV10 was typically 35 to 45% narrower than by G₀W₀ in our tests."], "structure": {"cell": {"a": 3.599, "b": 7.382, "c": 12.347, "alpha": 97.88, "beta": 88.76, "gamma": 93.96}, "sites": [["C", "2i", 0.0182, 0.3283, 0.2745], ["C", "2i", 0.0136, 0.3281, 0.7858], ["C", "2i", 0.1232, 0.5296, 0.1441], ["C", "2i", 0.1221, 0.5346, 0.6518], ["C", "2i", 0.1405, 0.3603, 0.6824], ["C", "2i", 0.2852, 0.2094, 0.6019], ["C", "2i", 0.4587, 0.0576, 0.9536], ["H", "2i", 0.0428, 0.1901, 0.2917], ["H", "2i", 0.0137, 0.1956, 0.8134], ["H", "2i", 0.2388, 0.2619, 0.1154], ["H", "2i", 0.2324, 0.5459, 0.0637], ["H", "2i", 0.2175, 0.5638, 0.5719], ["H", "2i", 0.4154, 0.0583, 0.7249], ["H", "2i", 0.5011, 0.0402, 0.4108], ["O", "2i", 0.2955, 0.2259, 0.5032], ["O", "2i", 0.3459, 0.2141, 0.9834], ["O", "2i", 0.4892, 0.0151, 0.1431], ["N", "2i", 0.1337, 0.3636, 0.1753], ["N", "2i", 0.3935, 0.0636, 0.6425]], "relaxed_in": "r²SCAN+rVV10", "starting_structure": "a measured one, of the deuterated compound, from the Crystallography Open Database"}, "values": {"r²SCAN_gap_without_the_coupling_eV": 2.07, "r²SCAN_gap_with_the_coupling_eV": 2.07, "valence_top_at": "near k = (0.13, 0.08, −0.21)", "conduction_bottom_at": "zone-boundary point k = (0.5, −0.5, 0.5)", "valence_spin_splitting_meV": 0, "valence_spin_splitting_coefficient_α_eV_Å": 0, "conduction_spin_splitting_meV": 0, "conduction_spin_splitting_coefficient_α_eV_Å": 0}, "ground_state": {"method": "r²SCAN+rVV10", "program": "dft", "energy_above_hull_meV_per_atom": 181, "magnetic_order": "none"}, "notes_on_the_results": {"notes": ["Without the coupling, neither edge is a threefold level that lies clear of the other bands, so no split-off energy is given."]}, "run_times": {"this_property": ["r²SCAN single point, 2 runs (38 atoms): 8 s (30 k-points) and 16 s (140 k-points) on 16 vCPUs (Intel Xeon).", "r²SCAN single point with band energies, 3 runs (38 atoms, 30 k-points): from 8 s (bands at 15 k-points) to 16 s (bands at 39 k-points) on 16 vCPUs (Intel Xeon), summing to 39 s.", "r²SCAN+SOC single point with band energies (38 atoms, 30 k-points, with a search for the band edges over many further k-points): 67 s on 16 vCPUs (Intel Xeon).", "Together these used 35 vCPU-minutes."]}}